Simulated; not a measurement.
{"formula": "LaAlO3", "space_group": "R-3c", "property": "relaxed structure and ground state", "method": {"name": "vdW-DF-cx", "program": "VASP 6.6.1", "in_general": "The crystal is relaxed with density functional theory in VASP, a plane-wave PAW code, using vdW-DF-cx, a nonlocal van der Waals functional, with spin. DFT starts from a learned potential's guess (PET-MAD or PET-OMat) where that lies near the starting structure, and from the starting structure too where the guess goes far. A few collinear magnetic orders are tried wherever a moment survives, and the relaxation keeps the starting symmetry unless such an order lowers it. All this is at 0 K, for perfectly ordered crystals, without zero-point energy, spin–orbit coupling or a Hubbard U. VASP gives the energies, forces and stresses, and our own optimiser moves the atoms and the cell, with the stress corrected for the finite cutoff."}, "structure": {"cell": {"a": 5.364, "c": 13.08}, "sites": [["La", "6a", 0, 0, 0.25], ["Al", "6b", 0, 0, 0], ["O", "18e", 0.4659, 0, 0.25]], "relaxed_in": "vdW-DF-cx", "starting_structure": "a measured one from the Crystallography Open Database", "before_relaxation": {"space_group": "R-3c", "cell": {"a": 5.36, "c": 13.086}, "sites": [["La", "6a", 0, 0, 0.25], ["Al", "6b", 0, 0, 0], ["O", "18e", 0.4719, 0, 0.25]]}}, "values": {"volume_Å3_per_atom": 10.86, "density_g_per_cm3": 6.54, "formation_energy_eV_per_atom": -3.5, "band_gap_eV": 3.95, "least_direct_gap_eV": 3.99, "magnetic_order": "none"}, "measured": ["Measured at an unlisted temperature: a = 5.360 Å and c = 13.086 Å (Journal of Physics: Condensed Matter 12, 349, 2000; COD 1521190). The relaxed volume is 0.1% larger. In the measured cell, the relaxed fractional coordinates put every atom within 0.04 Å of its measured place."], "notes_on_the_results": {"notes": ["Relaxed LaAlO₃: space group R-3c, 10 atoms in the primitive cell, 10.86 Å³ per atom, 6.54 g/cm³", "Neighbours: La has 12 O (3 at 2.50, 6 at 2.68 and 3 at 2.86 Å) [LaO₁₂ cuboctahedron]. Al has 6 O at 1.90 Å [AlO₆ octahedron]. O has 2 Al at 1.90 Å (169° apart) and 4 La (1 at 2.50, 2 at 2.68 and 1 at 2.86 Å). The shortest La–Al distance is 3.27 Å, La–La 3.79 Å and Al–Al 3.79 Å.", "Formation energy: −3.500 eV per atom, from double hcp La (space group P6_3/mmc), fcc Al (space group Fm-3m) and O₂ molecules.", "Magnetism: no moments survive from a start with parallel spins.", "Band gap (vdW-DF-cx): 3.95 eV, indirect, from the zone-boundary point k = (0, 0.5, 1) to Γ. The least direct gap is 3.99 eV, at Γ. Here k is in the reciprocal axes of the conventional cell."]}, "run_times": {"this_calculation": ["VASP, vdW-DF-cx single point, 2 runs (10 atoms): 26 s (50 k-points, spin-polarised, light settings) and 50 s (6×6×6 k-mesh) on 16 vCPUs (AMD EPYC).", "The learned potential PET-OMat, finite-difference Hessian to precondition DFT's relaxation (10 atoms): 8 s on 4 vCPUs (AMD EPYC).", "VASP, vdW-DF-cx relaxation (10 atoms, 50 k-points, 8 steps): 5.0 min on 16 vCPUs (AMD EPYC).", "VASP, vdW-DF-cx single point with band energies (10 atoms, 108 k-points, bands at 81 k-points): 92 s on 16 vCPUs (AMD EPYC).", "Together these used 2.1 vCPU-hours."]}}